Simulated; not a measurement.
{"formula": "C17H14Cu2I2NP", "space_group": "P-1", "property": "effective masses", "method": {"name": "r²SCAN+rVV10 without spin–orbit coupling or phonons, as the bare bands' conductivity masses, averaged over each edge's carriers at 300 K", "program": "The DFT code and BoltzTraP2 26.3.1"}, "notes": ["A carrier's mass is the harmonic mean over directions.", "The distance to the next band is the least at one k-point, among the states within 0.1 eV of the edge.", "A density-of-states mass gives the effective density of states at 300 K, and can lie under the conductivity mass where a band isn't parabolic.", "Spin–orbit coupling on its heavy atoms can change the masses markedly.", "Values are capped at 50 mₑ. A heavier mass is only rough, and the interpolation's noise can make it far too light.", "Coordinates of k are in the reciprocal axes of the conventional cell.", "The remaining notes are on the crystal's structure and ground state.", "r²SCAN binds monovalent Cu in halides too weakly against divalent Cu and the metal, by 0.3 to 0.5 eV for each Cu atom in our tests against measurement. So it makes the real CuCl, CuBr and CuI unstable, and halides with less Cu too stable.", "r²SCAN+rVV10 puts Cu's and Ag's filled d levels too high, so such a compound's gap is typically 0.6 to 1.1 eV too narrow, and can close."], "caution": "Some of these results are doubtful; see the notes after them.", "values": {"electron_mass_mₑ": 5.7, "electron_masses_by_direction_mₑ": {"at 7° from a": 3.9, "at 18° from c": 6.3, "at 18° from the normal to the ac plane": 9.2}, "electron_density_of_states_mass_mₑ": 3.7, "effective_density_of_conduction_states_at_300_K_per_cm3": 1.8e+20, "conduction_bottom_at": "zone-boundary point k = (0, 0.5, 0.5)", "distance_to_the_next_conduction_band_eV": 0.13, "hole_mass_mₑ": 7.9, "hole_masses_by_direction_mₑ": {"along a": 2.9, "along b": 30, "normal to the ab plane": "over 50"}, "hole_density_of_states_mass_mₑ": 8.8, "effective_density_of_valence_states_at_300_K_per_cm3": 6.5e+20, "valence_top_at": "near k = (−0.17, 0.13, 0.45)", "distance_to_the_next_valence_band_eV": 0.02}, "structure": {"cell": {"a": 8.186, "b": 8.052, "c": 13.883, "alpha": 78.38, "beta": 87.62, "gamma": 89.36}, "sites": [["N", "2i", 0.1846, 0.2663, 0.3863], ["H", "2i", 0.022, 0.7263, 0.5247], ["H", "2i", 0.0096, 0.0259, 0.0903], ["H", "2i", 0.0978, 0.4314, 0.6032], ["H", "2i", 0.1247, 0.2821, 0.9534], ["H", "2i", 0.2023, 0.2733, 0.7793], ["H", "2i", 0.0814, 0.7249, 0.2585], ["H", "2i", 0.1192, 0.2089, 0.1933], ["H", "2i", 0.1899, 0.818, 0.0271], ["H", "2i", 0.2381, 0.5049, 0.0304], ["H", "2i", 0.3843, 0.4901, 0.6823], ["H", "2i", 0.3224, 0.5747, 0.2008], ["H", "2i", 0.4133, 0.0382, 0.8152], ["H", "2i", 0.428, 0.719, 0.934], ["H", "2i", 0.4802, 0.7879, 0.0752], ["Cu", "2i", 0.2476, 0.0429, 0.4596], ["Cu", "2i", 0.4421, 0.9383, 0.5942], ["C", "2i", 0.0095, 0.509, 0.3701], ["C", "2i", 0.0512, 0.3452, 0.4144], ["C", "2i", 0.1376, 0.0148, 0.1083], ["C", "2i", 0.1082, 0.5949, 0.293], ["C", "2i", 0.206, 0.3771, 0.9108], ["C", "2i", 0.2491, 0.3722, 0.8133], ["C", "2i", 0.1995, 0.1182, 0.1672], ["C", "2i", 0.2381, 0.8974, 0.0737], ["C", "2i", 0.2695, 0.5026, 0.9539], ["C", "2i", 0.2431, 0.5119, 0.2611], ["C", "2i", 0.2783, 0.3481, 0.3093], ["C", "2i", 0.3528, 0.4939, 0.7586], ["C", "2i", 0.3762, 0.6231, 0.8998], ["C", "2i", 0.3623, 0.1015, 0.1939], ["C", "2i", 0.4183, 0.6198, 0.8018], ["C", "2i", 0.4004, 0.8801, 0.1005], ["C", "2i", 0.4615, 0.9793, 0.1616], ["P", "2i", 0.4506, 0.2227, 0.2762], ["I", "2i", 0.1409, 0.024, 0.6451], ["I", "2i", 0.3911, 0.7624, 0.4512]], "relaxed_in": "r²SCAN+rVV10", "starting_structure": "a measured one from the Crystallography Open Database"}, "ground_state": {"method": "r²SCAN+rVV10", "program": "dft", "energy_above_hull_meV_per_atom": 182, "magnetic_order": "none"}, "notes_on_the_results": {"notes": ["Holes, whose edge lies at a point near k = (−0.17, 0.13, 0.45): 2.88 mₑ along a, 30.4 along b and 660 normal to the ab plane, with a harmonic mean of 7.86. Their density-of-states mass, with all bands and valleys, is 8.77 mₑ. At the edge's own wavevector, the next band lies 0.17 eV lower. Among the states within 0.1 eV of the edge, that vertical distance falls to about 0.02 eV.", "HSE06 puts the valence top at Γ, so the holes' masses may differ from these.", "The remaining notes are on the crystal's structure and ground state.", "The crystal's relaxation moved far from the starting structure.", "Its volume ends 6% smaller than in the measured structure from which it began. The calculation leaves out thermal and zero-point expansion."], "on_the_method": {"known_error": "We have no test on crystals of molecules or on bands as narrow as its electrons' and holes', whose masses depend strongly on the functional, and whose real carriers often hop as small polarons."}}, "run_times": {"this_property": ["r²SCAN+rVV10 single point with band energies, 6 runs (74 atoms, 12 k-points): from 7 s (bands at 1 k-point) to 83 s (bands at 320 k-points) on 16 vCPUs (AMD EPYC), summing to 4.6 min.", "BoltzTraP2, band interpolation and Boltzmann transport (74 atoms, 6 bands, 384 irreducible k-points): 3 s on 4 vCPUs (Intel Xeon).", "Together these used 74 vCPU-minutes."]}}